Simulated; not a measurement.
{"formula": "Ba3OS2", "space_group": "P-3m1", "property": "refractive index and optical absorption", "method": {"name": "r²SCAN+rVV10 by independent particles, moved to HSE06's gap, without excitons, local fields, phonons or spin–orbit coupling", "program": "dft", "known_error": "In our tests on 54 crystals with direct gaps over 1.2 eV, it missed the refractive index measured below the gap by 3% on average, while Abbe numbers were about a quarter too high, and absorption near the edge was often only half the measured."}, "notes": ["The onsets share the error of HSE06's gap. In our tests on 150 semiconductors to which it gave 1 to 4 eV, HSE06 missed the measured gap by 0.3 eV on average, and was up to about 1 eV too narrow in ionic ones.", "The remaining notes are on the crystal's structure and ground state.", "The gap in r²SCAN+rVV10 is typically 20 to 30% too narrow, by our tests."], "values": {"refractive_index_at_long_wavelengths": 2.09, "electronic_permittivity": 4.36, "refractive_index_at_589_nm": 2.18, "refractive_index_at_589_nm_by_polarisation": {"across c": 2.17, "along c": 2.2}, "birefringence_at_long_wavelengths": 0.029, "birefringence_at_589_nm": 0.031, "abbe_number": 15, "onset_of_direct_absorption_at_1_per_μm_eV": 3.2, "onset_above_band_gap_eV": 0.13, "onset_of_direct_absorption_at_10_per_μm_eV": 3.58, "direct_absorption_at_589_nm_per_μm": 0, "efficiency_of_an_ideal_solar_cell_0.5_μm_thick_by_direct_absorption_percent": 2.7}, "structure": {"cell": {"a": 4.292, "c": 10.61}, "sites": [["Ba", "1a", 0, 0, 0], ["Ba", "2d", "1/3", "2/3", 0.3632], ["O", "1b", 0, 0, 0.5], ["S", "2d", "1/3", "2/3", 0.8182]], "relaxed_in": "r²SCAN+rVV10", "starting_structure": "a calculated one from the Open Quantum Materials Database"}, "ground_state": {"method": "r²SCAN+rVV10", "program": "dft", "energy_above_hull_meV_per_atom": 77, "magnetic_order": "none"}, "notes_on_the_results": {"notes": ["Every transition is moved up by 0.71 eV, which makes the least direct gap 3.18 eV, as in HSE06. The band gap in HSE06 is 3.06 eV, and without phonons nothing is absorbed between the two.", "The transition across r²SCAN+rVV10's least direct gap, at M, is weak: its Kane energy 2|p|²/m is 0.88 eV, as a mean over polarisations (1.3 across c and 0.00 along c). The first transition at that point whose mean Kane energy is 1 eV or more lies 3.00 eV higher.", "Some polarisation reaches 1 per μm at 3.19 eV, and at 3.28 eV all of them do, a spread of 0.10 eV. By axis, it is first reached at 3.19 eV across c and 3.28 eV along c.", "Up to 10 eV, the mean ε₂, smoothed by 0.1 eV, has a peak of 8.2 at 7.5 eV.", "Sunlight (AM1.5G) offers 1.5 mA/cm² above the band gap of 3.06 eV, of which a film 500 nm thick on a mirror, with no reflection at its front, absorbs 1.1 by direct transitions. With only the radiative loss of a perfect absorber with that gap, a film's efficiency would be 2.7%."]}, "run_times": {"this_property": ["HSE06 single point with band energies (6 atoms, 81 k-points, bands at 4 k-points): 14 s on 16 vCPUs (AMD EPYC).", "r²SCAN+rVV10 single point with independent-particle optics (6 atoms, 144 k-points, 70 bands, k·p interpolation between the k-points): 23 s on 4 vCPUs (AMD EPYC).", "r²SCAN+rVV10 single point with independent-particle optics (6 atoms, 144 k-points, 1 k-point for the optics, 27 empty bands): 14 s on 4 vCPUs (AMD EPYC).", "Together these used 6.2 vCPU-minutes."]}}